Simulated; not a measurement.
{"formula": "HfRu", "space_group": "Pm-3m", "property": "relaxed structure and ground state", "method": {"name": "r²SCAN+rVV10", "program": "dft", "spin_orbit_shift_from": {"band gap": "r²SCAN+rVV10+SOC", "formation energy": "r²SCAN+rVV10+SOC"}, "in_general": "The crystal is relaxed with density functional theory in a plane-wave PAW code, using r²SCAN+rVV10, with spin. That is r²SCAN, a meta-GGA functional, with the nonlocal rVV10 term for dispersion forces. DFT starts from a learned potential's guess (PET-MAD or PET-OMat) where that lies near the starting structure, and from the starting structure too where the guess goes far. A few collinear magnetic orders are tried wherever a moment survives, and the relaxation keeps the starting symmetry unless such an order lowers it. All this is at 0 K, for perfectly ordered crystals, without zero-point energy, spin–orbit coupling or a Hubbard U.", "caveats": ["In tests, the formation energies of hafnium's oxides and nitrides differed by up to 0.07 eV per atom between programs that used the same functional."]}, "values": {"volume_Å3_per_atom": 16.7, "density_g_per_cm3": 13.9, "formation_energy_eV_per_atom": -0.866, "cohesive_energy_eV_per_atom": 7.56, "band_gap_eV": 0.0, "formation_energy_with_spin_orbit_eV_per_atom": -0.876, "band_gap_with_spin_orbit_eV": 0.0, "magnetic_order": "none"}, "structure": {"cell": {"a": 3.22}, "sites": [["Hf", "1a", 0, 0, 0], ["Ru", "1b", 0.5, 0.5, 0.5]], "relaxed_in": "r²SCAN+rVV10", "starting_structure": "a measured one from the Crystallography Open Database", "before_relaxation": {"space_group": "Pm-3m", "cell": {"a": 3.233}, "sites": [["Hf", "1a", 0, 0, 0], ["Ru", "1b", 0.5, 0.5, 0.5]]}}, "measured": ["Measured at an unlisted temperature: a = 3.233 Å (Moscow university chemistry bulletin 27, 96, 1972; COD 1538250). The relaxed volume is 1.2% smaller."], "notes_on_the_results": {"notes": ["Relaxed HfRu: space group Pm-3m, 2 atoms in the primitive cell, 16.70 Å³ per atom, 13.90 g/cm³", "Neighbours: Hf has 8 Ru at 2.79 Å and 6 Hf at 3.22 Å. Ru has 8 Hf at 2.79 Å and 6 Ru at 3.22 Å.", "Formation energy: −0.866 eV per atom, from hcp Hf (space group P6_3/mmc) and hcp Ru (space group P6_3/mmc).", "Magnetism: no moments. No lower state came from starting with parallel spins.", "Band gap (r²SCAN+rVV10): none, so it is a metal. Its electrons could fill whole bands, but these overlap the next by at least 1.77 eV. The density of states at the Fermi level, averaged over about 0.1 eV, is 0.17 per eV per atom.", "In r²SCAN+rVV10 it is a metal with spin–orbit coupling and without it. The coupling hardly changes the density of states at the Fermi level.", "In r²SCAN+rVV10 the coupling lowers the formation energy by 0.010 eV per atom, to −0.876."]}, "run_times": {"this_calculation": ["r²SCAN+rVV10 single point, 4 runs (2 atoms): from 4 s (256 k-points, spin-polarised) to 5 s (1,458 k-points, spin-polarised, light settings) on 4 vCPUs, summing to 18 s.", "r²SCAN+rVV10 relaxation, 2 runs (2 atoms): 8 s (2,916 k-points, 5 steps) and 11 s (6,912 k-points, 4 steps) on 4 vCPUs (Intel Xeon).", "r²SCAN+rVV10 single point with band energies (2 atoms, 1,372 k-points, bands at 231 k-points): 5 s on 4 vCPUs (AMD EPYC).", "r²SCAN+rVV10 single point with density of states (2 atoms, 4,394 k-points): 6 s on 4 vCPUs (Intel Xeon).", "r²SCAN+rVV10+SOC single point with density of states (2 atoms, 4,394 k-points): 14 s on 4 vCPUs (Intel Xeon).", "Together these used 4.1 vCPU-minutes."]}}